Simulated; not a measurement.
{"formula": "Mg7Zn3", "space_group": "C2/m", "property": "electric field gradients and quadrupole couplings", "method": {"name": "r²SCAN", "program": "dft", "known_error": "In our tests on 74 crystals, 83 quadrupole couplings of various elements lay typically 10% from the measured ones, and within 25% four times in five, though small ones can be far off."}, "notes": ["The gradients are for atoms at rest. Vzz is the tensor's principal value of largest size. A coupling is the size of eQVzz/h, for the isotope's tabulated quadrupole moment Q (Stone, IAEA, INDC(NDS)-0833, 2021). A site's number counts its element's sites in the structure's order."], "caution": "Some of these results are doubtful; see the notes after them.", "structure": {"cell": {"a": 14.635, "b": 4.559, "c": 6.013, "beta": 103.82}, "sites": [["Mg", "2a", 0, 0, 0], ["Mg", "4i", 0.2036, 0, 0.659], ["Mg", "4i", 0.3733, 0, 0.1039], ["Mg", "4i", 0.4128, 0, 0.6356], ["Zn", "2c", 0, 0, 0.5], ["Zn", "4i", 0.1894, 0, 0.1808]], "relaxed_in": "r²SCAN", "starting_structure": "a calculated one from the Alexandria database"}, "values": {"sites": {"Mg1": {"Vzz_1e21_V_per_m2": -0.8, "asymmetry": 0.66, "isotope": "25Mg", "quadrupole_coupling_size_MHz": 3.83, "highest_NQR_line_MHz": 1.07}, "Mg2": {"Vzz_1e21_V_per_m2": 0.6, "asymmetry": 0.23, "isotope": "25Mg", "quadrupole_coupling_size_MHz": 2.89, "highest_NQR_line_MHz": 0.857}, "Mg3": {"Vzz_1e21_V_per_m2": 0.34, "asymmetry": 0.58, "isotope": "25Mg", "quadrupole_coupling_size_MHz": 1.64, "highest_NQR_line_MHz": 0.467}, "Mg4": {"Vzz_1e21_V_per_m2": 0.55, "asymmetry": 0.41, "isotope": "25Mg", "quadrupole_coupling_size_MHz": 2.65, "highest_NQR_line_MHz": 0.772}, "Zn1": {"Vzz_1e21_V_per_m2": 1.66, "asymmetry": 0.82, "Vzz_axis": "towards a neighbouring Mg", "isotope": "67Zn", "quadrupole_coupling_size_MHz": 4.91, "highest_NQR_line_MHz": 1.34}, "Zn2": {"Vzz_1e21_V_per_m2": 2.37, "asymmetry": 0.51, "Vzz_axis": "at 73° to its shortest bond (to Mg)", "isotope": "67Zn", "quadrupole_coupling_size_MHz": 7.0, "highest_NQR_line_MHz": 2.01}}}, "ground_state": {"method": "r²SCAN", "program": "dft", "energy_above_hull_meV_per_atom": 37, "magnetic_order": "none"}, "notes_on_the_results": {"notes": ["At Mg1, Mg2, Mg3 and Mg4, a coarser mesh of k-points may change the gradient by up to a quarter, or by 0.04 × 10²¹ V/m² where it is small.", "Where the asymmetry is near 1, Vzz's sign and axis say little."]}, "run_times": {"this_property": ["r²SCAN single point with electric field gradients, 2 runs (10 atoms): 16 s (1,125 k-points) and 31 s (2,100 k-points) on 16 vCPUs (AMD EPYC)."]}}